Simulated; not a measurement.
{"formula": "CsGaMo2O8", "space_group": "P-3m1", "property": "Bader charges", "method": {"name": "r²SCAN, with Bader's analysis of the density", "program": "our DFT code", "known_error": "In our tests on over 100 crystals, our DFT code's and VASP's mean charges of an element differed by 0.01 e in the median, and by about 0.3 e at most, in perchlorates, where our DFT code's match a calculation with all the electrons."}, "notes": ["Sites are numbered by element in the order of the structure's list, and are given only where an element's atoms differ by 0.05 e or more.", "A Bader charge is not an oxidation state: in a salt it's usually smaller, and in an alloy it also counts how the atoms share the space.", "Our own script averages the atoms' charges, and gives any maximum of the density on a bond between two like atoms of a non-metal or metalloid to those atoms.", "The remaining notes are on the crystal's structure and ground state.", "In a wide-gap oxide of Ti, V, Nb, Ta, Mo or W, the gap in r²SCAN is typically 0 to 15% below the measured edge of absorption, by our tests."], "structure": {"cell": {"a": 5.665, "c": 8.052}, "sites": [["Cs", "1a", 0, 0, 0], ["Ga", "1b", 0, 0, 0.5], ["Mo", "2d", "1/3", "2/3", 0.29], ["O", "2d", "1/3", "2/3", 0.0761], ["O", "6i", 0.1608, 0.8392, 0.3569]], "relaxed_in": "r²SCAN", "starting_structure": "a calculated one from the Open Quantum Materials Database"}, "values": {"mean_charges_e": {"Cs": 0.91, "Ga": 2.13, "Mo": 2.74, "O": -1.07}, "charges_of_unlike_sites_e": {"O1": -0.96, "O2": -1.1}, "mean_basin_volumes_Å3": {"Cs": 35.3, "Ga": 6.7, "Mo": 11.6, "O": 17.8}}, "ground_state": {"method": "r²SCAN", "program": "our DFT code", "energy_above_hull_meV_per_atom": 0, "magnetic_order": "none"}, "notes_on_the_results": {"notes": ["The basins leave out 7% of the cell, where the density is under 0.001 electrons per bohr³."]}, "run_times": {"this_property": ["Our DFT code, r²SCAN single point with Bader charges (12 atoms, 240 k-points): 19 s on 4 vCPUs (Intel Xeon)."]}}